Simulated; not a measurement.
{"formula": "AgCuHgSiS4", "space_group": "I-4", "property": "point defect", "of": {"defect": "Si vacancy"}, "method": {"name": "r²SCAN supercell at one k-point, searched from several starting structures in PBEsol, corrected for its size, and set against HSE06's band edges", "program": "VASP 6.6.1, with our DFT code for the band edges and the permittivity, and pydefect 0.10.1 for the correction", "known_error": "This sort of defect wasn't checked systematically, but donors' levels deeper than 0.1 eV were 0.4 eV from measured ones on average, and anion vacancies' 0.6 eV; formation energies were 0.5 eV off for Schottky and Frenkel pairs, nearly all in halides, and a like calculation of neutral oxygen vacancies was 0.8 eV off."}, "notes": ["Charges from +4 to −4 were calculated, in a supercell of 48 atoms whose images lie 10.3 Å apart. There, at one mean-value k-point, away from Γ, VASP relaxed 56 defect structures with PBEsol, and then, with r²SCAN, the best at each charge that the defect held. A relaxation stops, often at its first step in the second functional, once it is predicted to gain under 4 meV more in the first or 8 meV in the second, and that gain is counted. One that runs out of steps may have up to 50 meV left. The size correction (after Kumagai and Oba) uses a static permittivity of 10.4 to 15.5 by axis.", "The remaining notes are on the crystal's structure and ground state.", "r²SCAN puts Cu's and Ag's filled d levels too high, so such a compound's gap is typically 0.6 to 1.1 eV too narrow, and can close."], "caution": "Some of these results are doubtful; see the notes after them.", "values": {"host_band_gap_eV": 1.46, "stable_charges": null, "transition_levels": [{"charges": "+3/+2", "above_valence_band_eV": 0.06, "below_conduction_band_eV": 1.4}, {"charges": "+2/0", "above_valence_band_eV": 0.51, "below_conduction_band_eV": 0.95}, {"charges": "0/-1", "above_valence_band_eV": null, "below_conduction_band_eV": null}, {"charges": "-1/-2", "above_valence_band_eV": null, "below_conduction_band_eV": null}], "formation_energy_with_fermi_level_at_valence_band_top_eV": {"+3": 1.7, "+2": 1.76, "+1": 2.52, "0": 2.79, "-1": null, "-2": 4.62}, "formation_energy_with_fermi_level_in_mid_gap_eV": null, "growth_for_these_energies": {"favours_the_defect": "most", "chemical_potentials_from_elements_at_0_K_eV": {"Si": -1.4}, "in_equilibrium_with": ["the phases into which the crystal would decompose, in its place", "solid Cu₂HgSiS₄ from the Materials Project", "solid HgS from the Materials Project", "solid SiS₂ from the Materials Project", "solid Cu₃SiS₄ from Alexandria"]}, "opposite_growth": {"chemical_potentials_from_elements_at_0_K_eV": {"Si": -1.27}, "in_equilibrium_with": ["the phases into which the crystal would decompose, in its place", "elemental Hg", "solid Cu₂HgSiS₄ from the Materials Project", "solid SiS₂ from the Materials Project", "solid Cu₃SiS₄ from Alexandria"], "adds_to_formation_energy_eV": 0.13}, "unpaired_electrons": {"+3": 1, "+2": 0, "0": 0, "-1": 1, "-2": 0}}, "structure": {"cell": {"a": 5.574, "c": 10.657}, "sites": [["Ag", "2a", 0, 0, 0], ["Cu", "2b", 0, 0, 0.5], ["Hg", "2c", 0, 0.5, 0.25], ["Si", "2d", 0, 0.5, 0.75], ["S", "8g", 0.197, 0.2662, 0.6277]], "relaxed_in": "r²SCAN", "starting_structure": "a calculated one from the Open Quantum Materials Database"}, "ground_state": {"method": "r²SCAN", "program": "our DFT code", "energy_above_hull_meV_per_atom": 7, "magnetic_order": "none"}, "notes_on_the_results": {"notes": ["Aligned by the mean electrostatic potential, HSE06's valence-band top lies 0.65 eV below r²SCAN's, and its conduction-band bottom 0.20 eV above r²SCAN's, whose gap is 0.62 eV with the supercell's settings. These values leave out spin–orbit coupling, which narrows the ground state's gap by 0.03 eV. Unless it is said below, a deep level stays put while those edges move, so its depth changes by that edge's shift.", "The level (+2/0) takes more than one electron at once (negative U), and there the charge +1 lies 0.25 eV higher. It isn't clear whether one of its orbitals shifts with a band edge from r²SCAN to HSE06, which leaves its level (−2/−3) unsettled.", "At a charge of −3, with one unpaired electron and 59% of the atoms' spin on four Cu and three S, one Hg atom nearby moves 3.7 Å, into the empty site, and then has 4 S at 2.46 to 2.63 Å. At a charge of −2, one Hg atom nearby moves 3.7 Å, into the empty site, and then has 3 S at 2.39 to 2.58 Å, and two S have formed a bond of 2.21 Å. At a charge of 0, one S atom nearby moves 2.4 Å, into the empty site, and then has 2 S at 2.06 Å. At a charge of +2, one S atom nearby moves 2.1 Å, into the empty site, and then has 3 S at 2.12 Å. At a charge of +3, with one unpaired electron and 59% of the atoms' spin on two S and two Cu, its 4 nearest S (at first 2.15 Å away) move by 0.1 to 0.6 Å inwards, and 4 atoms have between them formed 2 S–S bonds of 2.00 to 2.05 Å.", "These energies put the crystal 7 meV per atom above its competing phases of other formulas, which is within the functional's error, so it is taken as level with them, which narrows the chemical potentials' range or fixes them.", "The following capture's numbers are only for information, and aren't settled, since the energy of one of its two charges isn't. At a charge of −2 the defect can capture a hole from the valence-band top, which frees 0.75 eV. Its luminescence isn't settled, since with the atoms held the charge of −1 came out below its relaxed state, so these numbers are only for information. The relaxation is −0.19 eV within the cell, and −0.13 eV with the correction for its size, which would put the emission's peak at 0.87 eV. This capture is at the level (−1/−2), 0.75 eV above the valence-band top and 0.71 eV below the conduction-band bottom. That isn't among the levels above, since the state at a charge of −1 misses being stable by 0.17 eV where it comes nearest. In that state, with one unpaired electron and 48% of the atoms' spin on two S and one Cu, one S atom nearby moves 2.5 Å, into the empty site, and then has 2 S at 2.09 Å.", "At a charge of −2 or above, the vacancy's holes can bond the anions around it in many ways. So further starting structures brought those anions together, or moved one towards the empty site. The most promising new structures, if any, were also relaxed in r²SCAN, and count where it finds them clearly lower. A still lower one isn't ruled out. That near the valence-band top, and at so high a charge, (+3/+2) may not lie in the gap at all, given the error of the correction for the cell's size.", "The energy at a charge of −3 turns on whether one of its orbitals shifts with a band edge from r²SCAN to HSE06, so neither that nor its levels are settled. At a charge of −1 the search missed a lower structure, that of the next charge, so its energy and levels aren't settled. That charge may be the lowest in mid-gap, so the energy there isn't settled. The closed shell at a charge of −4 didn't come out stable, but may be, since in r²SCAN the size correction and the valence-band top's move to HSE06's come to over two thirds of its level's height. Whether a charge more negative than −2 is stable isn't known, since that turns on an energy that this method can't give.", "These numbers aren't settled, and are only for information. The charges that came out stable are +3, +2, 0, −2 and −3. With the Fermi level at the valence-band top, the formation energy came out at 3.88 eV at a charge of −1, 5.65 eV at −3 and 7.16 eV at −4. Counted from the valence-band top, the runs put the level (0/−2) at 0.92 eV and the level (−2/−3) at 1.03 eV. In mid-gap the formation energy came out at 2.79 eV.", "With the Fermi level at the valence-band top, the formation energy is 2.83 eV at a charge of +4. By these runs that charge is never stable, and in a larger cell the defect may not keep it.", "The level (+3/+2) lies inside r²SCAN's own valence band, and would leave the gap if it moved with that edge to HSE06's. The level (+2/0) lies inside r²SCAN's own valence band, and would leave the gap if it moved with that edge to HSE06's. At a charge of −3 and −2 it has in effect become Hg on Si's site beside a vacancy of Hg. At a charge of +2 it has in effect become S on Si's site beside a vacancy of S. No barrier to that change was calculated, so a plain vacancy may persist, with other levels. Only the nearest neighbours are listed, so longer bonds may be left out."]}, "run_times": {"this_property": ["Our DFT code, r²SCAN single point (8 atoms, 4×4×4 k-mesh): 6 s on 4 vCPUs (AMD EPYC).", "Our DFT code, HSE06 single point with band energies (8 atoms, 5×5×5 k-mesh, bands at 2 k-points): 60 s on 16 vCPUs (AMD EPYC).", "Our DFT code, r²SCAN single point with band energies (8 atoms, 128 k-points, bands at 4 k-points): 11 s on 4 vCPUs (AMD EPYC).", "Our DFT code, r²SCAN DFPT Γ-point phonons, permittivity and Born charges with their ground state (8 atoms, 245 k-points, 980-point k-mesh for the density and further k-points of its own for the field's response): 62 s on 16 vCPUs (AMD EPYC).", "pydefect, finite-size charge corrections, 64 runs: 2 to 3 s each on 4 vCPUs, summing to 2.2 min.", "Its runs, timed or not, include those on the perfect crystal, and any on an element, but not those behind its hull of competing phases."]}}